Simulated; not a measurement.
{"formula": "Ga4SnO8", "space_group": "C2/m", "property": "elastic stiffness", "method": {"name": "r²SCAN, from the stresses under strains of about 1% with the atoms relaxed, at 0 K", "program": "dft", "known_error": "In our tests of r²SCAN on semiconductors and insulators without moments, the bulk modulus was typically 6% from the measured one (167 crystals), and the shear modulus 4%, mostly too high (57)."}, "notes": ["The constants are the independent ones, in Voigt's notation, with x along a and y in the plane of a and b.", "The first three moduli are a polycrystal's, as Hill's means of Reuss's and Voigt's bounds, and they give the sound speeds and the Debye temperature. The hydrostatic bulk modulus is a single crystal's, in the limit of zero pressure. The minimum conductivity is Cahill's estimate of what vibrations alone would carry in the same solid fully disordered, at high temperature, and isn't the crystal's.", "An elastically stable crystal can still have unstable vibrations.", "The values leave out spin–orbit coupling.", "The remaining notes are on the crystal's structure and ground state.", "The gap in r²SCAN is typically 20 to 30% too narrow, by our tests."], "structure": {"cell": {"a": 12.133, "b": 3.093, "c": 9.591, "beta": 123.43}, "sites": [["Ga", "4i", 0.2395, 0, 0.6335], ["Ga", "4i", 0.4649, 0, 0.2932], ["Sn", "2a", 0, 0, 0], ["O", "4i", 0.1037, 0, 0.6827], ["O", "4i", 0.172, 0, 0.2278], ["O", "4i", 0.3543, 0, 0.54], ["O", "4i", 0.4372, 0, 0.0835]], "relaxed_in": "r²SCAN", "starting_structure": "a calculated one from the Open Quantum Materials Database"}, "values": {"bulk_modulus_GPa": 165, "shear_modulus_GPa": 72.5, "young_modulus_GPa": 190, "poisson_ratio": 0.31, "elastically_stable": true, "elastic_constants_GPa": {"C11": 197, "C12": 134, "C13": 115, "C22": 365, "C23": 99.0, "C33": 298, "C44": 55.3, "C55": 62.9, "C66": 98.6, "C15": -22.1, "C25": -19.5, "C35": -15.3, "C46": -14.4}, "density_g_per_cm3": 5.81, "hydrostatic_bulk_modulus_GPa": 157, "bulk_modulus_bounds_GPa": [157, 173], "shear_modulus_bounds_GPa": [67.5, 77.5], "universal_anisotropy_index": 0.84, "bulk_over_shear_modulus": 2.27, "young_moduli_along_x_y_z_GPa": [123, 272, 229], "linear_compressibilities_along_x_y_z_per_TPa": [3.58, 1.07, 1.72], "longitudinal_sound_speed_km_per_s": 6.71, "transverse_sound_speed_km_per_s": 3.53, "mean_sound_speed_km_per_s": 3.95, "debye_temperature_K": 520, "minimum_lattice_thermal_conductivity_W_per_m_K": 1.5}, "ground_state": {"method": "r²SCAN", "program": "dft", "energy_above_hull_meV_per_atom": 10, "magnetic_order": "none"}, "run_times": {"this_property": ["r²SCAN relaxation in a fixed cell for the elastic constants, 9 runs (13 atoms, 120 k-points): from 9 s (2 steps) to 48 s (7 steps) on 16 vCPUs, summing to 3.7 min."]}}